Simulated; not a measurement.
{"formula": "YZrSbO6", "space_group": "P-31c", "property": "refractive index and optical absorption", "method": {"name": "r²SCAN by independent particles, moved to HSE06's gap, without excitons, local fields, phonons or spin–orbit coupling", "program": "dft", "known_error": "In our tests on 54 crystals with direct gaps over 1.2 eV, it missed the refractive index measured below the gap by 3% on average, while Abbe numbers were about a quarter too high, and absorption near the edge was often only half the measured."}, "notes": ["If p, d or f levels of Sb form a band edge, spin–orbit coupling mixes them, which can brighten a weak or forbidden transition, though not one that parity forbids.", "The remaining notes are on the crystal's structure and ground state.", "The gap in r²SCAN is typically 20 to 30% too narrow, by our tests."], "structure": {"cell": {"a": 5.364, "c": 9.611}, "sites": [["Y", "2b", 0, 0, 0], ["Zr", "2c", "1/3", "2/3", 0.25], ["Sb", "2d", "2/3", "1/3", 0.25], ["O", "12i", 0.0163, 0.3629, 0.6367]], "relaxed_in": "r²SCAN", "starting_structure": "a calculated one from the Alexandria database"}, "values": {"refractive_index_at_long_wavelengths": 1.92, "electronic_permittivity": 3.69, "refractive_index_at_589_nm": 1.95, "refractive_index_at_589_nm_by_polarisation": {"across c": 1.99, "along c": 1.88}, "birefringence_at_long_wavelengths": 0.096, "birefringence_at_589_nm": 0.102, "abbe_number": 43, "onset_of_direct_absorption_at_1_per_μm_eV": 5.58, "onset_above_band_gap_eV": 0.13, "onset_of_direct_absorption_at_10_per_μm_eV": 5.97, "direct_absorption_at_589_nm_per_μm": 0, "efficiency_of_an_ideal_solar_cell_0.5_μm_thick_by_direct_absorption_percent": 0.0}, "ground_state": {"method": "r²SCAN", "program": "dft", "energy_above_hull_meV_per_atom": 84, "magnetic_order": "none"}, "notes_on_the_results": {"notes": ["Every transition is moved up by 1.11 eV, which makes the least direct gap 5.45 eV, as in HSE06. That is also its band gap.", "The transition across r²SCAN's least direct gap, at Γ, is weak: its Kane energy 2|p|²/m is 0.05 eV, as a mean over polarisations (0.07 across c and 0.00 along c). That is summed over the 2 transitions within about 0.03 eV of the lowest. The first transition at that point whose mean Kane energy is 1 eV or more lies 0.57 eV higher.", "The polarisations' onsets lie close together: their spread, from where one reaches 1 per μm to where all do, is 0.08 eV.", "Up to 12 eV, the mean ε₂, smoothed by 0.1 eV, has peaks of 4.3 at 8.9 eV, 5.1 at 9.7 eV and 5.9 at 10.3 eV.", "The onsets share the error of HSE06's gap. In our tests on crystals other than halides to which it gave 4 to 6 eV, HSE06 missed 14 measured band gaps by 0.4 eV on average, nearly always too narrow, and 28 edges of absorption by as much, either way."]}, "run_times": {"this_property": ["HSE06 single point with band energies (18 atoms, 32 k-points, bands at 4 k-points): 21 s on 16 vCPUs (AMD EPYC).", "r²SCAN single point with independent-particle optics (18 atoms, 75 k-points, 147 bands, k·p interpolation between the k-points): 68 s on 4 vCPUs (AMD EPYC).", "r²SCAN single point with independent-particle optics (18 atoms, 75 k-points, 1 k-point for the optics, 51 empty bands): 16 s on 4 vCPUs (AMD EPYC).", "Together these used 11 vCPU-minutes."]}}